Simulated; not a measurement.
{"property": "XPS core-level shifts at a defect", "host": "wurtzite ZnO", "formula": "ZnO", "space_group": "P6_3mc", "defect": "Ag on a site of Zn next to an interstitial Zn", "symbol": "Ag_Zn–Zn_i(+1)", "charge": 1, "series": ["Core-level shifts of Ag in wurtzite ZnO", "Core-level shifts of the host's atoms around a guest on a site of Zn next to an interstitial Zn in wurtzite ZnO"], "method": "Every value is calculated by DFT, and not measured, in the plane-wave PAW program VASP 6.6.1. The cell has 140 sites, on a lattice from r²SCAN in our DFT code, with one mean-value k-point, a cutoff of 410 eV, a finer grid for the density than usual and the PAW files Ag, O and Zn. The start is the lowest state of this charge in an earlier search of many sites, shapes and spins, in r²SCAN and HSE06. Its relaxation is in the meta-GGA r²SCAN, as a closed shell. That state's bonds, charges and core levels are used to choose at most three atoms, within 5.5 Å of the defect. On that structure, r²SCAN, the screened hybrid HSE06 and the GGA PBEsol give each one's binding energy as the difference of two total energies (ΔSCF), without and with a whole core hole. Its electron leaves the cell, the valence electrons relax, and the atoms and the other core electrons are held. The hole has no spin, and there is no spin–orbit coupling. Such an energy holds a constant of the PAW file, so only its shift is given, from a reference in the same supercell. Our own code aligns each cell with the perfect one by its far atoms' core levels, and takes out the potential of a charged defect's images, as Kumagai and Oba's point charges (Phys. Rev. B 89, 195205) in the crystal's calculated static permittivity. Bader charges are from critic2, with the smooth valence density summed in the whole density's basins, so they can differ from all-electron ones. The warm-ups start from neutral atoms' density, which in a charged cell draws a harmless warning from VASP's mixer (BRMIX).", "definitions": "A positive shift is to a higher binding energy. It's that between two peaks of one sample, with one Fermi level, in the limit of few defects. A defect that moves the Fermi level also moves all the peaks together, which isn't counted. A charged defect's own potential is counted, with no screening by free carriers or by a nearby defect of the other sign. The initial-state part is from the Kohn–Sham core level in the ground state, and the screening part is the rest, which is negative where the electrons screen the hole better than at the reference. The final state is the one that an SCF with a closed shell reached, and there are no satellites, widths or intensities. Few atoms lie beside a dilute defect, so a shift doesn't show that its peak could be seen. A small v is a vacancy.", "lab_check": "This method missed its lab check, whose mark was a mean miss of 25%. On 36 shifts of a host's atom with one or two known bonds changed, r²SCAN's mean miss was 0.63 eV, or 56% of the measured shifts' mean size (59% in HSE06 and 52% in PBEsol). Of the 34 that were measured at 0.3 eV or more, it gave 33 the right sign and 1 almost no shift, but it gave the smaller shift of Si–H in silicon the wrong sign. All are lines of O, C, Si, Ge or As, so no metal's line was checked, and none was measured at a lone defect in a bulk crystal. They are of the same bond at a surface, at an interface or in a film, where its strain, screening and charge differ. Our shift was too large in 13 of the 14 where our defect was charged (mostly O–H), and too small in 15 of the 22 where it was neutral. On 6 shifts between two forms of a guest, mostly in heavily doped or implanted samples, r²SCAN's mean miss was 2.55 eV (89%), with every sign right. Most of that miss is from two shifts in SiO₂ between forms of opposite charge, which it made about 2.5 times too large.", "known_error": "In our tests in r²SCAN, a cell about twice as large moved 35 shifts at 16 charged defects by a mean 0.02 eV (1.5% of their mean size) and at most 0.08, and 12 shifts at 6 neutral ones by a mean 0.04 eV (6%) and at most 0.15, at a deep defect in silicon. A cutoff of 600 eV with harder PAW files for the light elements moved 20 shifts by a mean 0.01 eV (0.7%). Like atoms' core levels in the perfect cells differ by up to 0.04 eV, and mostly by under 0.01, so a shift of under 0.1 eV means little. Searching 61 defects again, with three times the random moves, found a lower state at 7 of their 183 stable charges (4%).", "lines": [{"line": "Ag 3d", "atom": "Ag2", "which": "the defect's own Ag", "neighbours_in_r²SCAN": "5 O at 2.12 to 2.59 Å and 5 Zn at 2.40 to 2.66 Å", "Bader_charge_in_r²SCAN_e": 0.49, "against": "the line of Ag_Zn(-1) in the same crystal", "shift_eV": {"r²SCAN": 2.36, "HSE06": 2.46, "PBEsol": 2.22}, "agreement_between_methods": "The three methods agree on the sign. They span 0.24 eV, or 10% of their mean size.", "parts_in_r²SCAN_eV": {"initial_state": 2.55, "screening": -0.19}, "alignment_and_images_included_in_r²SCAN_eV": 0.79, "reference_sites_in_r²SCAN": [{"neighbours": "4 O at 2.28 to 2.30 Å", "Bader_charge_e": 0.54}]}, {"line": "Zn 2p", "atom": "Zn1", "which": "part of the defect itself, on no site of Zn's own or sharing one", "neighbours_in_r²SCAN": "4 O at 1.88 to 2.07 Å, 1 Ag at 2.40 Å and 3 Zn at 2.61 to 2.70 Å", "Bader_charge_in_r²SCAN_e": 1.21, "against": "the line of Zn in the perfect crystal", "shift_eV": {"r²SCAN": 1.13, "HSE06": 1.2, "PBEsol": 1.03}, "agreement_between_methods": "The three methods agree on the sign. They span 0.17 eV, or 15% of their mean size.", "parts_in_r²SCAN_eV": {"initial_state": 1.43, "screening": -0.3}, "alignment_and_images_included_in_r²SCAN_eV": 0.5, "reference_sites_in_r²SCAN": [{"neighbours": "4 O at 1.97 to 1.98 Å", "Bader_charge_e": 1.27}]}, {"line": "O 1s", "atom": "O7", "which": "the O whose bonds the defect changes most, or one of several such, which is on or near a site of its own, 2.1 Å from the nearest part of the defect", "neighbours_in_r²SCAN": "4 Zn at 1.94 to 2.31 Å and 1 Ag at 2.12 Å", "Bader_charge_in_r²SCAN_e": -1.22, "against": "the line of O in the perfect crystal", "shift_eV": {"r²SCAN": -0.17, "HSE06": -0.14, "PBEsol": -0.12}, "agreement_between_methods": "The three methods agree on the sign. They span 0.05 eV, or 35% of their mean size.", "parts_in_r²SCAN_eV": {"initial_state": 0.11, "screening": -0.28}, "alignment_and_images_included_in_r²SCAN_eV": 0.49, "reference_sites_in_r²SCAN": [{"neighbours": "4 Zn at 1.97 to 1.98 Å", "Bader_charge_e": -1.27}]}], "structure_in_r²SCAN": {"shape": "One Zn lies between the sites, with 4 O at 1.88 to 2.07 Å, 1 Ag at 2.40 Å and 3 Zn at 2.61 to 2.70 Å. One Ag lies between the sites, with 5 O at 2.12 to 2.59 Å and 5 Zn at 2.40 to 2.66 Å. A 4-fold site of Zn is empty, 1.11 Å from the Zn and 1.42 Å from the Ag. Those two atoms are 2.40 Å apart.", "largest_force_eV_per_Å": 0.03, "triplet_above_the_closed_shell_at_this_structure_and_k_point_eV": 1.96, "nearest_and_most_shifted_atoms": {"columns": "atom, x, y and z (Å from the defect's middle), Bader charge (e), and initial-state shift (eV; Ag 3d, O 1s and Zn 2p) from its own site in the perfect crystal, or for one of the defect's own atoms from its reference", "rows": ["Zn1 0.001 -0.464 -1.055 +1.21 +1.43", "Ag2 -0.002 0.754 1.011 +0.49 +2.55", "O3 0.001 -2.325 -0.766 -1.26 +0.57", "O4 1.639 0.673 -0.730 -1.24 +0.77", "O5 -1.637 0.674 -0.731 -1.24 +0.77", "O6 0.001 -0.318 -3.118 -1.30 +0.88", "O7 0.002 -0.293 2.856 -1.22 +0.11", "O8 -1.625 2.491 2.039 -1.26 +0.55", "O9 1.626 2.491 2.039 -1.26 +0.55", "Zn10 0.001 -2.394 -2.809 +1.26 +0.83", "Zn11 -1.778 0.675 2.919 +1.25 +0.64", "Zn12 1.780 0.675 2.918 +1.25 +0.64", "Zn13 -1.667 2.579 0.020 +1.26 +0.77", "Zn14 1.667 2.577 0.021 +1.26 +0.77", "Zn15 1.735 0.730 -2.745 +1.26 +0.76", "Zn16 -1.732 0.731 -2.746 +1.26 +0.77"]}, "references": {"Ag_Zn(-1)": "One Ag lies on a 4-fold site of Zn, with 4 O at 2.28 to 2.30 Å."}, "primitive_cell_Å": ["3.2354 0.0000 0.0000", "-1.6177 2.8020 0.0000", "0.0000 0.0000 5.2115"], "supercell_matrix": [[2, 4, -1], [1, -3, -1], [-4, -3, -1]], "nearest_image_Å": 12.4}, "run_times": ["r²SCAN relaxation in VASP, with core levels and a triplet's single point, 2 runs (140 to 141 atoms): 954 to 1,395 s each on 16 vCPUs (AMD EPYC).", "r²SCAN relaxation of the perfect cell in VASP, with core levels (140 atoms): 606 s on 16 vCPUs (AMD EPYC).", "r²SCAN single point in VASP, and its Bader charges in critic2, 3 runs (140 to 141 atoms): 339 to 525 s each on 16 vCPUs (AMD EPYC).", "r²SCAN single points without a core hole and with each, in VASP, from a semilocal warm-up, 4 runs (140 to 141 atoms): 548 to 1,413 s each on 16 vCPUs (AMD EPYC, Intel Xeon).", "HSE06 single point without a core hole, in VASP, from a semilocal warm-up, 3 runs (140 to 141 atoms): 999 to 1,500 s each on 16 vCPUs (AMD EPYC, Intel Xeon).", "HSE06 single point with a core hole, in VASP, from a semilocal warm-up, 6 runs (140 to 141 atoms): 1,057 to 1,996 s each on 16 vCPUs (AMD EPYC, Intel Xeon).", "PBEsol single points without a core hole and with each, in VASP, from a semilocal warm-up, 4 runs (140 to 141 atoms): 374 to 711 s each on 16 vCPUs (AMD EPYC, Intel Xeon).", "PBEsol single point without a core hole, in VASP, from a semilocal warm-up (140 atoms): 241 s on 16 vCPUs (AMD EPYC)."]}